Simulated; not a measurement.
{"formula": "C18H17N3O", "space_group": "P2_1/m", "property": "relaxed structure and formation energy", "method": {"name": "r²SCAN+rVV10", "program": "dft", "known_error": "On molecular and organic crystals with hydrogen in our tests, none with a Hubbard U, it put 14 formation energies 0.1 eV per atom below their measured enthalpies, and made volumes 5% too small, on average. Its competing phases and elements may have used any of our builds. Put on one zero, their energies agreed within 0.13 meV per atom in nine of ten, but about one magnetic run in fifty ended in another state."}, "notes": ["The hull is built from a list of measured and predicted phases of these elements, in the same method. Most of those were relaxed by a learned potential and then loosely by DFT, which in a few left the potential's cell as it was.", "The formation energy leaves out zero-point energy, which matters with so much hydrogen, and in our tests those of compounds rich in N–H bonds lay 0.06 to 0.19 eV per atom below their measured enthalpies.", "The cohesive energy is relative to free atoms, and not to free molecules.", "An organic compound can lie far above the hull and still keep, since its bonds change only over high barriers.", "The groups are judged by their atoms' distances, and leave out bonds to metals.", "A label such as C1 counts that element's sites, in the structure's order.", "The formation energy is relative to graphite, H₂ molecules, O₂ molecules and N₂ molecules.", "Our list of phases has no other structure of this formula, so none was compared.", "In a crystal of molecules, the gap in r²SCAN+rVV10 was typically 35 to 45% narrower than by G₀W₀ in our tests."], "values": {"formation_energy_eV_per_atom": -0.079, "energy_above_hull_meV_per_atom": 167, "cohesive_energy_eV_per_atom": 5.1, "band_gap_eV": 3.23, "gap_is_direct": true, "least_direct_gap_eV": 3.23, "density_g_per_cm3": 1.33, "volume_Å3_per_atom": 9.36, "magnetic_order": "none", "covalent_groups_of_non_metals_per_formula_unit": {"C18H17N3O": 1}, "dimensions_of_bonding": 0, "is_polar": false, "nearest_neighbours_Å": {"H–N": 1.02, "C–H": 1.08, "C–O": 1.24, "C–N": 1.33}, "neighbours": {"C1, C3, C5, C7, C10 and C11": "1 H at 1.08 to 1.09 Å and 2 C at 1.37 to 1.43 Å (C–C–C 118 to 121°)", "C2": "1 O at 1.24 Å, 1 N at 1.39 Å and 1 C at 1.43 Å", "C4": "1 H at 1.09 Å and 3 C (1 at 1.50 and 2 at 1.52 Å)", "C6, C8 and C9": "1 N at 1.33 to 1.35 Å and 2 C at 1.37 to 1.52 Å", "C12": "3 H (2 at 1.09 and 1 at 1.10 Å) and 1 C at 1.50 Å", "H1": "1 N at 1.02 Å, facing 2 N at 2.33 Å (N–H···N 114°)", "H2, H3, H4, H5, H6, H7, H8, H9, H10 and H11": "1 C at 1.08 to 1.10 Å", "O": "1 C at 1.24 Å", "N1": "1 H at 1.02 Å and 2 C at 1.35 and 1.39 Å (C–N–C 125°)", "N2": "2 C at 1.33 and 1.34 Å (119° apart)"}, "lowest_mixture_of_other_formulas": [{"formula": "C", "share_of_atoms": 0.423}, {"formula": "NH3", "space_group": "P2_13", "share_of_atoms": 0.205, "formation_energy_eV_per_atom": -0.365, "structure_is_from": "the Materials Project"}, {"formula": "CH4", "space_group": "I-43m", "share_of_atoms": 0.192, "formation_energy_eV_per_atom": -0.258, "structure_is_from": "the Materials Project"}, {"formula": "NH3·H2O", "space_group": "Pbca", "share_of_atoms": 0.179, "formation_energy_eV_per_atom": -0.675}], "energy_above_that_mixture_meV_per_atom": 167}, "structure": {"cell": {"a": 7.257, "b": 13.229, "c": 7.834, "beta": 103.89}, "sites": [["C", "2e", 0.0971, 0.25, 0.0206], ["C", "2e", 0.2063, 0.25, 0.1986], ["C", "2e", 0.8034, 0.25, 0.1162], ["C", "2e", 0.8149, 0.25, 0.4396], ["C", "2e", 0.9026, 0.25, 0.9824], ["C", "2e", 0.9069, 0.25, 0.2879], ["C", "4f", 0.0481, 0.0055, 0.2278], ["C", "4f", 0.0904, 0.0578, 0.7337], ["C", "4f", 0.1376, 0.6557, 0.447], ["C", "4f", 0.2375, 0.5131, 0.3056], ["C", "4f", 0.2844, 0.5956, 0.4174], ["C", "4f", 0.2962, 0.0422, 0.8186], ["H", "2e", 0.1687, 0.25, 0.4527], ["H", "2e", 0.1729, 0.25, 0.9173], ["H", "2e", 0.6499, 0.25, 0.0891], ["H", "2e", 0.6624, 0.25, 0.3839], ["H", "2e", 0.8232, 0.25, 0.8462], ["H", "4f", 0.0061, 0.0679, 0.1376], ["H", "4f", 0.3306, 0.5379, 0.8385], ["H", "4f", 0.3467, 0.0362, 0.279], ["H", "4f", 0.3321, 0.0788, 0.948], ["H", "4f", 0.3839, 0.0765, 0.7393], ["H", "4f", 0.4304, 0.6144, 0.4805], ["O", "2e", 0.3827, 0.25, 0.2475], ["N", "2e", 0.0988, 0.25, 0.3233], ["N", "4f", 0.0451, 0.1366, 0.6246]], "relaxed_in": "r²SCAN+rVV10", "before_relaxation": {"source": "a measured one from the Crystallography Open Database", "space_group": "P2_1/m", "cell": {"a": 7.386, "b": 13.652, "c": 7.97, "beta": 105.32}, "sites": [["C", "2e", 0.0906, 0.25, 0.0383], ["C", "2e", 0.2009, 0.25, 0.2157], ["C", "2e", 0.8027, 0.25, 0.1282], ["C", "2e", 0.8152, 0.25, 0.4476], ["C", "2e", 0.9023, 0.25, 0.9978], ["C", "2e", 0.9049, 0.25, 0.297], ["C", "4f", 0.0462, 0.0013, 0.2334], ["C", "4f", 0.0904, 0.0605, 0.735], ["C", "4f", 0.1368, 0.6579, 0.4409], ["C", "4f", 0.2318, 0.5177, 0.3086], ["C", "4f", 0.2799, 0.599, 0.4143], ["C", "4f", 0.2948, 0.0446, 0.8175], ["H", "2e", 0.152, 0.25, 0.441], ["H", "2e", 0.152, 0.25, 0.9475], ["H", "2e", 0.6693, 0.25, 0.0982], ["H", "2e", 0.6761, 0.25, 0.3964], ["H", "2e", 0.8336, 0.25, 0.8788], ["H", "4f", 0.0109, 0.0567, 0.1598], ["H", "4f", 0.3187, 0.5254, 0.8395], ["H", "4f", 0.3263, 0.0243, 0.2883], ["H", "4f", 0.332, 0.0805, 0.9278], ["H", "4f", 0.3677, 0.0684, 0.7394], ["H", "4f", 0.4078, 0.6141, 0.4676], ["O", "2e", 0.3732, 0.25, 0.2664], ["N", "2e", 0.0942, 0.25, 0.3356], ["N", "4f", 0.0446, 0.1393, 0.631]]}}, "measured": ["Measured at 173 K: a = 7.386 Å, b = 13.652 Å, c = 7.970 Å and β = 105.32° (Inorganic Chemistry, 2012; COD 4328880). The relaxed volume is 5.8% smaller. In the measured cell, the relaxed fractional coordinates put every atom but H within 0.19 Å of its measured place, and every H within 0.32 Å. A measured place of H is often rough, above all where it was found with X-rays, which hardly see H and put it too near the atom that it is bonded to."], "notes_on_the_results": {"notes": ["DFT reaches this structure both by itself and after a learned potential has taken the relaxation's first steps. No distortion of lower symmetry was looked for, except any that an order of spins or orbitals brings, so the crystal may be unstable against one.", "Its volume ends 6% smaller than in the measured structure from which it began. The calculation leaves out thermal and zero-point expansion.", "The strongest bonds, judged by their lengths, form separate C₁₈H₁₇ON₃ groups, and the shortest contact between those is H–O at 2.05 Å. Between atoms other than H it is C–O at 3.14 Å.", "No moments survive from a start with parallel spins.", "The band gap is direct, at the zone-boundary point k = (0.5, 0, 0). The conduction bands are as low at a point near k = (0.5, 0.33, 0), to within 0.01 eV. Here k is in the reciprocal axes of the conventional cell."]}, "run_times": {"relaxation_and_ground_state": ["The learned potential PET-MAD, first guess at the structure, which DFT may not use (78 atoms): 54 s on 4 vCPUs (AMD EPYC).", "r²SCAN+rVV10 single point, 2 runs (78 atoms, 12 k-points, spin-polarised): 9 to 18 s each on 16 vCPUs.", "r²SCAN+rVV10 relaxation, 4 runs (78 atoms): from 31 s (12 k-points, 8 steps) to 74 s (12 k-points, 14 steps) on 16 vCPUs (Intel Xeon), summing to 3.4 min.", "r²SCAN+rVV10 single point with band energies, 3 runs (78 atoms, 12 k-points): from 18 s (bands at 34 k-points) to 45 s (bands at 70 k-points) on 16 vCPUs (Intel Xeon), summing to 85 s.", "Together these used 88 vCPU-minutes."]}}